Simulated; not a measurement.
{"molecule": "TaF5(SMe2)", "what": "The cross section and rate for the ionisation of (dimethyl sulfide)pentafluorotantalum by electrons, with its polarisability, in the gas", "formula": "C2H6F5STa", "ligands": {"SMe2": "dimethyl sulfide"}, "about": "Each species is calculated as one molecule in vacuum, in its lowest form found. Molecules are chosen to fill series, and some have never been made.", "series": ["The ions of TaF5L (L neutral), in the gas"], "method": {"structure": "The lowest form found of the neutral, a singlet, from starts that the learned potential OrbMol-v2 proposed. It was relaxed in ωB97X-D3(BJ), in PySCF.", "cross_section": "The binary-encounter-Bethe (BEB) model of Kim and Rudd (Phys. Rev. A 50, 3954), a formula with no fitted constant, on the binding and kinetic energies of Hartree–Fock orbitals from PySCF 2.15.1. Those are in def2-TZVP. The level with the largest share (96%) of the orbital that ωB97X-D3(BJ)'s ion lacks is moved to ωB97M-V's vertical ionisation energy, as is any that lies above that, and the others keep Hartree–Fock's energies, which are often too deep. The rates depend strongly on those levels, so they're rougher than the peak. It's the total over all the ions that a collision gives, but leaves out excitation followed by autoionisation. Orbitals of like energies are listed together. Atoms beyond Ne have that basis uncontracted, and SBKJC core potentials, after Huo and Kim (Chem. Phys. Lett. 319, 576). Ionisation from those cores is left out.", "on_G₀W₀'s_levels": "The same sum, on ωB97X-D3(BJ)'s orbitals in that basis, with their binding energies from PySCF's G₀W₀ (density-fitted, by analytic continuation), and with no level moved. Each estimates a band of the photoelectron spectrum, without spin–orbit coupling, though beyond about 20 eV a real band often breaks up into satellites. Levels that DFT puts deeper than 40 eV only keep DFT's energies, and are marked so. A level's make-up is Löwdin's, in the free atoms' orbitals.", "dipole_and_polarisability": "ωB97M-V without its VV10 term, in PySCF, with all electrons in x2c-TZVPPall and diffuse functions. The polarisability is the electronic part alone, from the dipole in small static fields."}, "checks_against_measurements": ["On 1 measured peak cross section of a transition metal's compound, BEB on Hartree–Fock's levels is off by 0.30 Å² (2.0%), but that is too few to judge. BEB on G₀W₀'s levels is off by 9.7%.", "The rates, and the cross sections away from the peak, aren't checked.", "On 23 measured first photoelectron bands of transition metals' compounds (mostly closed shells), G₀W₀ is off by a mean of 0.25 eV (2.6%) and at most 0.7 eV, which passes the limit of 5% that was set beforehand. Their deeper levels aren't checked.", "On 16 measured polarisabilities (of hydrides, halides, three metallocenes and OsO4), ωB97M-V is off by a mean of 0.31 Å³ (3.6%), which passes the limit of 6% that was set beforehand, as do its trends. It had no case like this one, so this counts as unchecked."], "vertical_ionisation_energy_eV": {"ωB97M-V": 10.61, "PBE0-D3(BJ)": 10.45, "r²SCAN-D4": 10.27, "B2GP-PLYP-D3(BJ)": 10.59}, "Hartree–Fock_orbitals_[binding_eV,kinetic_eV,electrons]": [[11.6, 26.0, 2, "moved to the ionisation energy"], [13.7, 29.2, 2], [14.8, 29.7, 2], [16.3, 32.6, 2], [16.6, 68.8, 2], [16.9, 59.2, 6], [17.2, 83.2, 6], [17.8, 58.9, 2], [17.8, 76.3, 6], [18.3, 58.4, 2], [19.2, 72.1, 8], [19.9, 77.5, 4], [23.4, 26.2, 2], [27.0, 34.1, 2], [30.6, 21.4, 2], [41.6, 107.6, 4], [42.7, 104.6, 6], [54.1, 47.9, 6], [92.8, 36.3, 2], [307.2, 435.9, 4], [715.3, 1013.4, 10]], "BEB_cross_section_Å²": {"12 eV": 0.181, "15 eV": 0.658, "20 eV": 2.63, "30 eV": 7.7, "50 eV": 12.9, "70 eV": 14.9, "100 eV": 15.6, "200 eV": 13.7, "500 eV": 8.78, "1000 eV": 5.51}, "its_peak": {"eV": 100, "Å²": 15.6}, "BEB_rate_coefficient_for_Maxwellian_electrons_m³_per_s": {"kT = 2 eV": {"value": 1.2e-16, "with_the_methods'_highest_and_lowest_ionisation_energies": [1.2e-16, 1.4e-16]}, "kT = 3 eV": {"value": 1.2e-15, "with_the_methods'_highest_and_lowest_ionisation_energies": [1.2e-15, 1.3e-15]}, "kT = 5 eV": {"value": 1.1e-14, "with_the_methods'_highest_and_lowest_ionisation_energies": [1.1e-14, 1.1e-14]}, "kT = 10 eV": {"value": 7.4e-14, "with_the_methods'_highest_and_lowest_ionisation_energies": [7.4e-14, 7.5e-14]}}, "on_G₀W₀'s_levels": {"G₀W₀_levels_[binding_eV,kinetic_eV,electrons,make-up]": [[10.9, 28.6, 2, "73% S 3p"], [12.8, 33.7, 2, "45% S 3p, 22% C 2p"], [14.0, 79.8, 2, "80% F 2p"], [14.1, 44.9, 2, "42% C 2p, 24% F 2p"], [14.7, 85.0, 10, "94% F 2p"], [15.2, 75.7, 6, "83% F 2p"], [15.5, 45.5, 2, "41% C 2p, 32% F 2p"], [15.8, 38.6, 2, "42% C 2p, 20% F 2p"], [16.3, 56.4, 4, "50% F 2p, 26% C 2p"], [16.7, 62.2, 8, "64% F 2p"], [17.1, 57.9, 2, "52% F 2p"], [17.3, 75.4, 2, "76% F 2p"], [20.9, 27.2, 2, "28% S 3s, 24% H 1s"], [24.0, 35.0, 2, "53% C 2s, 34% H 1s"], [26.4, 21.2, 2, "40% S 3s, 30% C 2s"], [35.6, 109.8, 4, "95% F 2s"], [36.5, 105.7, 6, "86% F 2s"], [48.4, 46.9, 6, "94% Ta 5p", "DFT's"], [82.7, 36.6, 2, "98% Ta 5s", "DFT's"], [281.1, 435.5, 4, "99% C 1s", "DFT's"], [673.6, 1012.9, 10, "100% F 1s", "DFT's"]], "BEB_cross_section_Å²": {"12 eV": 0.128, "15 eV": 0.749, "20 eV": 4.12, "30 eV": 10.1, "50 eV": 15.9, "70 eV": 18.0, "100 eV": 18.6, "200 eV": 16.1, "500 eV": 10.2, "1000 eV": 6.36}, "its_peak": {"eV": 96, "Å²": 18.6}, "BEB_rate_coefficient_for_Maxwellian_electrons_m³_per_s": {"kT = 2 eV": 1.4e-16, "kT = 3 eV": 1.6e-15, "kT = 5 eV": 1.4e-14, "kT = 10 eV": 9.7e-14}, "agreement": "Its first level, at 10.88 eV, is 3% above ωB97M-V's vertical ionisation energy. Its peak is 19% above that on Hartree–Fock's levels, and its rate at kT = 3 eV is 34% above theirs."}, "in_ωB97M-V": {"dipole_moment_D": 5.13, "mean_polarisability_Å³": 13.0}, "atoms_in_ωB97X-D3(BJ)_Å": "Ta 0.000 0.000 0.000; F 1.296 -1.332 0.019; F 0.275 0.543 -1.798; F 1.063 1.456 0.563; F -0.610 -0.194 1.768; F -1.477 -1.024 -0.581; C -0.883 3.322 -0.773; S -1.831 1.947 -0.115; C -2.799 1.485 -1.553; H -0.309 2.998 -1.652; H -0.194 3.647 0.016; H -1.570 4.140 -1.031; H -3.474 2.312 -1.813; H -3.384 0.597 -1.279; H -2.134 1.241 -2.393", "run_times": ["ωB97X-D3(BJ) relaxations of a neutral species, with its vibrations, and its single points in four functionals and with spin–orbit coupling, and its ions at that structure, its Hartree–Fock orbitals and its dipole in small fields, in PySCF (15 atoms): 927 s on 8 vCPUs (AMD EPYC).", "ωB97X-D3(BJ) single points of a neutral and its cation, with the neutral's Hartree–Fock orbitals and G0W0 levels, in PySCF (15 atoms): 197 s on 8 vCPUs (AMD EPYC)."]}